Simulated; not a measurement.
{"formula": "Sc4CoPd", "space_group": "C2/c", "property": "orbital make-up of the electronic states", "method": {"name": "r²SCAN, with Löwdin's projections of the states", "program": "our DFT code", "known_error": "In our tests on 61 crystals, our DFT code and VASP agreed within 0.05 eV on a centre and 1 point on a share nine times in ten, but another choice of orbitals often changes a share by 10 to 60% of itself, and typically moves a centre by 0.1 eV, or by 0.3 for an early metal's d and 0.7 for a metal's p."}, "notes": ["Our DFT code projects the states on free atoms' orbitals, made orthogonal by Löwdin's method, and our own script averages over energy, so counts and shares are approximate.", "A shell's centre is the mean energy of the middle 80% of its filled states, over all its element's atoms, and its marks are the means around their 10% and 90% points. Its count includes its share of the bonds, so a formally empty shell has one too.", "Energies are from the Fermi level, and states are counted down to −12 eV, or −17 for Sc 3d. A shell may have gaps between its marks, so its centre is a mean and needn't be a level. Weight in a distant band can pull a mark far out, and the centre too.", "Densities of states are of both spins, and are converged to about 5%, except beside narrow peaks and in dips. Those at the Fermi level are averaged over about 0.1 eV, so beside a steep edge they take in its tail.", "The rest of the states lies in shells that aren't named, such as most elements' outer s, or in no orbital, as between the atoms. Most metals' empty p shells aren't projected on, so their neighbours' counts and shares take in part of that weight.", "The d shell of Sc is wide enough to take in part of the neighbours' states, so its weight in the filled states and at the Fermi level can be too high.", "The remaining notes are on the crystal's structure and ground state.", "r²SCAN puts the magnetic metals Cr, Fe and Co too low in energy beside many of their compounds, so one that has been made can seem unstable, most of all where that element is among its competing phases.", "r²SCAN can give a metal moments that are too large, or that the real one lacks, and can choose the wrong order."], "structure": {"cell": {"a": 8.16, "b": 12.068, "c": 5.591, "beta": 119.34}, "sites": [["Sc", "8f", 0.1191, 0.1738, 0.0895], ["Sc", "8f", 0.2084, 0.4327, 0.3024], ["Co", "4e", 0, 0.9993, 0.25], ["Pd", "4e", 0, 0.6365, 0.25]], "relaxed_in": "r²SCAN", "starting_structure": "a calculated one from the Alexandria database"}, "values": {"filled_shells": {"Sc 3d": {"electrons_per_atom": 1.8, "centre_eV": -1.66, "lower_mark_eV": -3.7, "upper_mark_eV": -0.2}, "Co 3d": {"electrons_per_atom": 7.9, "centre_eV": -2.03, "lower_mark_eV": -2.7, "upper_mark_eV": -1.2}, "Pd 4d": {"electrons_per_atom": 9.3, "centre_eV": -3.78, "lower_mark_eV": -4.1, "upper_mark_eV": -3.1}}, "states_at_the_fermi_level_per_eV_per_atom": 0.78, "mean_states_per_eV_per_atom_in_ranges_from_the_fermi_level": {"−1.5 to 0 eV": 0.75, "−0.3 to 0 eV": 0.69, "0 to 0.3 eV": 0.98, "0 to 1.5 eV": 1.37}, "shares_at_the_fermi_level_percent": {"Sc 3d": 72, "Co 3d": 6, "Pd 4d": 3, "the rest": 19}, "states_at_the_fermi_level_per_eV_per_atom_of_its_element": {"Sc 3d": 0.84, "Co 3d": 0.26, "Pd 4d": 0.14}}, "ground_state": {"method": "r²SCAN", "program": "our DFT code", "energy_above_hull_meV_per_atom": 55, "magnetic_order": "antiferromagnetic"}, "notes_on_the_results": {"notes": ["Within 1.5 eV of the Fermi level the density of states, per eV and atom and averaged over about 0.1 eV, is highest (1.68) at +1.15 eV. Within 1.5 eV of the Fermi level it is lowest (0.46) at −0.90 eV."]}, "run_times": {"this_property": ["Our DFT code, r²SCAN single point with density of states, 2 runs (24 atoms, 105 k-points, 648-point k-mesh for the density of states, spin-polarised): 5.6 to 7.1 min each on 16 vCPUs (AMD EPYC)."]}}